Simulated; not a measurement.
{"material": "amorphous InYO₃ on GaN", "family": "amorphous insulators on GaN and silicon carbide", "design": {"channel": "GaN", "host": "Y", "guest": "In", "share": 0.5, "nitrogen": 0}, "what": "one periodic stack of amorphous InYO₃ and GaN(0001), with two interfaces", "formula": "Ga120In22Y22H18N120O75", "method": "Quenched from the melt with the learned potential PET-MAD, and partly relaxed in r²SCAN with the channel's inner planes held. The barriers use this stack's line-up, HSE06 edges for the channel, and dielectric-dependent PBE0 edges for the vibrating glass. The channel is two mirrored halves, whose backs are capped with hydrogen and face each other across a gap.", "check_against_measurements": {"summary": "Barriers for holes were compared with 18 photoemission values from three groups, mostly of simple oxides on GaN. A change of insulator within one group's values was 0.63 eV off, against 1.03 eV for predicting no change, but among the metal oxides alone it was hardly better than predicting no change. Barriers for electrons failed the same check (1.6 eV off, no better than no change), and oxynitrides, the interface's own dipole and the other properties are unchecked.", "properties": {"barrier for holes": {"bar": "missed, with an error in a change of 0.63 eV, where 0.5 was allowed and predicting no change gives 1.03", "least_change_taken_as_resolved": "0.65 eV"}}, "failed": {"barrier for electrons": "an error in a change of 1.63 eV, against a bar of 0.50 and 1.60 for predicting no change"}}, "known_limit": "Against 12 measured cases on GaN and SiC, ten of this method's conduction edges were within about 0.8 eV, as often high as low. MgO's was about 3 eV too low, and that of an oxide of Al and Ti 1.5 eV too high. So a change in the barrier for electrons between insulators was no better than predicting none.", "caveats": ["By our own rule, a cell is partly crystallised if its cations' strongest Bragg peak is over half a perfect crystal's. Glassy ones have 0.15 to 0.4 of it, and some lie between.", "The hybrid's gaps of these glasses can miss those of real films by about 2 eV either way. Silica's is 9.9 eV against a measured 8.9 (Afanas'ev and Stesmans, 2000), and MgO's barriers on GaN are 2.3 eV for holes and 0.1 for electrons, against a measured 1.2 and 2.8 (Supardan and colleagues, 2019)."], "quench_ps": 13.8, "partly_crystallised": false, "strongest_bragg_peak_of_the_cations": 0.279, "barriers_ev": {"electrons": -0.678, "holes": 1.539}, "r2scan_gap_at_one_k_point_ev": 1.474, "largest_force_left_ev_angstrom": 0.028, "structure_from_learned_potential": {"lattice_angstrom": [[9.567, 5.524, 0.0], [-9.567, 5.524, 0.0], [0.0, 0.0, 47.065]], "sites_fractional": [["Ga", 0.0003, 0.5034, 0.5948], ["Ga", 0.1676, 0.8324, 0.5977], ["Ga", 0.9989, 0.9974, 0.5965], ["Ga", 0.1729, 0.3303, 0.5929], ["Ga", 0.3327, 0.6647, 0.5966], ["Ga", 0.3326, 0.1636, 0.5978], ["Ga", 0.5008, 0.4991, 0.5973], ["Ga", 0.6663, 0.8311, 0.5954], ["Ga", 0.5001, 0.9989, 0.5976], ["Ga", 0.6641, 0.329, 0.5963], ["Ga", 0.8338, 0.6661, 0.5941], ["Ga", 0.8392, 0.1712, 0.596], ["N", 0.168, 0.6679, 0.5825], ["N", 0.3349, 0.9995, 0.5833], ["N", 0.1669, 0.1595, 0.5818], ["N", 0.3372, 0.5018, 0.5819], ["N", 0.4998, 0.8328, 0.583], ["N", 0.4979, 0.331, 0.5832], ["N", 0.6656, 0.6649, 0.5822], ["N", 0.8334, 0.0002, 0.5827], ["N", 0.6679, 0.1645, 0.5829], ["N", 0.8305, 0.4965, 0.5821], ["N", 0.0021, 0.8321, 0.5823], ["N", 0.0051, 0.337, 0.5822], ["Ga", 0.1673, 0.6675, 0.5412], ["Ga", 0.3336, 0.0001, 0.5418], ["Ga", 0.167, 0.1647, 0.5408], ["Ga", 0.3347, 0.5012, 0.5409], ["Ga", 0.4998, 0.8336, 0.5414], ["Ga", 0.4993, 0.3329, 0.5416], ["Ga", 0.6659, 0.6661, 0.5409], ["Ga", 0.8336, 0.0001, 0.5412], ["Ga", 0.6665, 0.166, 0.5414], ["Ga", 0.8326, 0.4991, 0.5408], ["Ga", 0.0011, 0.8336, 0.5411], ["Ga", 0.0003, 0.3337, 0.5408], ["N", 0.0, 0.5, 0.5274], ["N", 0.1667, 0.8333, 0.5274], ["N", 0.0, 0.0, 0.5274], ["N", 0.1667, 0.3333, 0.5274], ["N", 0.3333, 0.6667, 0.5274], ["N", 0.3333, 0.1667, 0.5274], ["N", 0.5, 0.5, 0.5274], ["N", 0.6667, 0.8333, 0.5274], ["N", 0.5, 0.0, 0.5274], ["N", 0.6667, 0.3333, 0.5274], ["N", 0.8333, 0.6667, 0.5274], ["N", 0.8333, 0.1667, 0.5274], ["Ga", 0.0, 0.5, 0.4858], ["Ga", 0.1667, 0.8333, 0.4858], ["Ga", 0.0, 0.0, 0.4858], ["Ga", 0.1667, 0.3333, 0.4858], ["Ga", 0.3333, 0.6667, 0.4858], ["Ga", 0.3333, 0.1667, 0.4858], ["Ga", 0.5, 0.5, 0.4858], ["Ga", 0.6667, 0.8333, 0.4858], ["Ga", 0.5, 0.0, 0.4858], ["Ga", 0.6667, 0.3333, 0.4858], ["Ga", 0.8333, 0.6667, 0.4858], ["Ga", 0.8333, 0.1667, 0.4858], ["N", 0.1667, 0.6667, 0.4722], ["N", 0.3333, 1.0, 0.4722], ["N", 0.1667, 0.1667, 0.4722], ["N", 0.3333, 0.5, 0.4722], ["N", 0.5, 0.8333, 0.4722], ["N", 0.5, 0.3333, 0.4722], ["N", 0.6667, 0.6667, 0.4722], ["N", 0.8333, 1.0, 0.4722], ["N", 0.6667, 0.1667, 0.4722], ["N", 0.8333, 0.5, 0.4722], ["N", 0.0, 0.8333, 0.4722], ["N", 1.0, 0.3333, 0.4722], ["Ga", 0.1667, 0.6667, 0.4306], ["Ga", 0.3333, 1.0, 0.4306], ["Ga", 0.1667, 0.1667, 0.4306], ["Ga", 0.3333, 0.5, 0.4306], ["Ga", 0.5, 0.8333, 0.4306], ["Ga", 0.5, 0.3333, 0.4306], ["Ga", 0.6667, 0.6667, 0.4306], ["Ga", 0.8333, 1.0, 0.4306], ["Ga", 0.6667, 0.1667, 0.4306], ["Ga", 0.8333, 0.5, 0.4306], ["Ga", 0.0, 0.8333, 0.4306], ["Ga", 1.0, 0.3333, 0.4306], ["N", 0.0, 0.5, 0.417], ["N", 0.1667, 0.8333, 0.417], ["N", 0.0, 0.0, 0.417], ["N", 0.1667, 0.3333, 0.417], ["N", 0.3333, 0.6667, 0.417], ["N", 0.3333, 0.1667, 0.417], ["N", 0.5, 0.5, 0.417], ["N", 0.6667, 0.8333, 0.417], ["N", 0.5, 0.0, 0.417], ["N", 0.6667, 0.3333, 0.417], ["N", 0.8333, 0.6667, 0.417], ["N", 0.8333, 0.1667, 0.417], ["Ga", 0.0, 0.5, 0.3754], ["Ga", 0.1667, 0.8333, 0.3754], ["Ga", 0.0, 0.0, 0.3754], ["Ga", 0.1667, 0.3333, 0.3754], ["Ga", 0.3333, 0.6667, 0.3754], ["Ga", 0.3333, 0.1667, 0.3754], ["Ga", 0.5, 0.5, 0.3754], ["Ga", 0.6667, 0.8333, 0.3754], ["Ga", 0.5, 0.0, 0.3754], ["Ga", 0.6667, 0.3333, 0.3754], ["Ga", 0.8333, 0.6667, 0.3754], ["Ga", 0.8333, 0.1667, 0.3754], ["N", 0.1667, 0.6667, 0.3618], ["N", 0.3333, 1.0, 0.3618], ["N", 0.1667, 0.1667, 0.3618], ["N", 0.3333, 0.5, 0.3618], ["N", 0.5, 0.8333, 0.3618], ["N", 0.5, 0.3333, 0.3618], ["N", 0.6667, 0.6667, 0.3618], ["N", 0.8333, 1.0, 0.3618], ["N", 0.6667, 0.1667, 0.3618], ["N", 0.8333, 0.5, 0.3618], ["N", 0.0, 0.8333, 0.3618], ["N", 1.0, 0.3333, 0.3618], ["H", 0.3333, 1.0, 0.3401], ["H", 0.1667, 0.1667, 0.3401], ["H", 0.3333, 0.5, 0.3401], ["H", 0.5, 0.8333, 0.3401], ["H", 0.6667, 0.6667, 0.3401], ["H", 0.6667, 0.1667, 0.3401], ["H", 0.8333, 0.5, 0.3401], ["H", 0.0, 0.8333, 0.3401], ["H", 1.0, 0.3333, 0.3401], ["Ga", 0.0035, 0.5016, 0.0012], ["Ga", 0.1722, 0.8385, 0.0007], ["Ga", 0.0009, 0.0025, 0.0004], ["Ga", 0.1691, 0.3351, 0.0002], ["Ga", 0.3319, 0.669, 0.0005], ["Ga", 0.3391, 0.1705, 0.9996], ["Ga", 0.4999, 0.4999, 0.0023], ["Ga", 0.6621, 0.8275, 0.0012], ["Ga", 0.5011, 0.0031, 0.9978], ["Ga", 0.6692, 0.3377, 0.9985], ["Ga", 0.8449, 0.6705, 0.9979], ["Ga", 0.8342, 0.1698, 0.0008], ["N", 0.1673, 0.6702, 0.0145], ["N", 0.3381, 0.0039, 0.0138], ["N", 0.1691, 0.1678, 0.0131], ["N", 0.3336, 0.5026, 0.0143], ["N", 0.4997, 0.8364, 0.0135], ["N", 0.5027, 0.3345, 0.0142], ["N", 0.6733, 0.6661, 0.0133], ["N", 0.8321, 0.9994, 0.0131], ["N", 0.667, 0.1697, 0.0127], ["N", 0.8358, 0.5016, 0.0133], ["N", 0.0031, 0.8376, 0.0134], ["N", 0.0019, 0.3334, 0.0143], ["Ga", 0.1669, 0.6673, 0.0554], ["Ga", 0.3345, 0.0007, 0.0549], ["Ga", 0.1675, 0.1669, 0.0548], ["Ga", 0.3331, 0.5004, 0.0554], ["Ga", 0.4997, 0.8343, 0.0549], ["Ga", 0.5005, 0.3328, 0.0552], ["Ga", 0.6685, 0.6666, 0.0549], ["Ga", 0.8334, 0.0, 0.055], ["Ga", 0.666, 0.167, 0.0544], ["Ga", 0.8331, 0.5001, 0.0547], ["Ga", 0.0, 0.8333, 0.0549], ["Ga", 0.0004, 0.3334, 0.0554], ["N", 0.0, 0.5, 0.0688], ["N", 0.1667, 0.8333, 0.0688], ["N", 0.0, 0.0, 0.0688], ["N", 0.1667, 0.3333, 0.0688], ["N", 0.3333, 0.6667, 0.0688], ["N", 0.3333, 0.1667, 0.0688], ["N", 0.5, 0.5, 0.0688], ["N", 0.6667, 0.8333, 0.0688], ["N", 0.5, 0.0, 0.0688], ["N", 0.6667, 0.3333, 0.0688], ["N", 0.8333, 0.6667, 0.0688], ["N", 0.8333, 0.1667, 0.0688], ["Ga", 0.0, 0.5, 0.1104], ["Ga", 0.1667, 0.8333, 0.1104], ["Ga", 0.0, 0.0, 0.1104], ["Ga", 0.1667, 0.3333, 0.1104], ["Ga", 0.3333, 0.6667, 0.1104], ["Ga", 0.3333, 0.1667, 0.1104], ["Ga", 0.5, 0.5, 0.1104], ["Ga", 0.6667, 0.8333, 0.1104], ["Ga", 0.5, 0.0, 0.1104], ["Ga", 0.6667, 0.3333, 0.1104], ["Ga", 0.8333, 0.6667, 0.1104], ["Ga", 0.8333, 0.1667, 0.1104], ["N", 0.1667, 0.6667, 0.124], ["N", 0.3333, 1.0, 0.124], ["N", 0.1667, 0.1667, 0.124], ["N", 0.3333, 0.5, 0.124], ["N", 0.5, 0.8333, 0.124], ["N", 0.5, 0.3333, 0.124], ["N", 0.6667, 0.6667, 0.124], ["N", 0.8333, 1.0, 0.124], ["N", 0.6667, 0.1667, 0.124], ["N", 0.8333, 0.5, 0.124], ["N", 0.0, 0.8333, 0.124], ["N", 1.0, 0.3333, 0.124], ["Ga", 0.1667, 0.6667, 0.1655], ["Ga", 0.3333, 1.0, 0.1655], ["Ga", 0.1667, 0.1667, 0.1655], ["Ga", 0.3333, 0.5, 0.1655], ["Ga", 0.5, 0.8333, 0.1655], ["Ga", 0.5, 0.3333, 0.1655], ["Ga", 0.6667, 0.6667, 0.1655], ["Ga", 0.8333, 1.0, 0.1655], ["Ga", 0.6667, 0.1667, 0.1655], ["Ga", 0.8333, 0.5, 0.1655], ["Ga", 0.0, 0.8333, 0.1655], ["Ga", 1.0, 0.3333, 0.1655], ["N", 0.0, 0.5, 0.1791], ["N", 0.1667, 0.8333, 0.1791], ["N", 0.0, 0.0, 0.1791], ["N", 0.1667, 0.3333, 0.1791], ["N", 0.3333, 0.6667, 0.1791], ["N", 0.3333, 0.1667, 0.1791], ["N", 0.5, 0.5, 0.1791], ["N", 0.6667, 0.8333, 0.1791], ["N", 0.5, 0.0, 0.1791], ["N", 0.6667, 0.3333, 0.1791], ["N", 0.8333, 0.6667, 0.1791], ["N", 0.8333, 0.1667, 0.1791], ["Ga", 0.0, 0.5, 0.2207], ["Ga", 0.1667, 0.8333, 0.2207], ["Ga", 0.0, 0.0, 0.2207], ["Ga", 0.1667, 0.3333, 0.2207], ["Ga", 0.3333, 0.6667, 0.2207], ["Ga", 0.3333, 0.1667, 0.2207], ["Ga", 0.5, 0.5, 0.2207], ["Ga", 0.6667, 0.8333, 0.2207], ["Ga", 0.5, 0.0, 0.2207], ["Ga", 0.6667, 0.3333, 0.2207], ["Ga", 0.8333, 0.6667, 0.2207], ["Ga", 0.8333, 0.1667, 0.2207], ["N", 0.1667, 0.6667, 0.2343], ["N", 0.3333, 1.0, 0.2343], ["N", 0.1667, 0.1667, 0.2343], ["N", 0.3333, 0.5, 0.2343], ["N", 0.5, 0.8333, 0.2343], ["N", 0.5, 0.3333, 0.2343], ["N", 0.6667, 0.6667, 0.2343], ["N", 0.8333, 1.0, 0.2343], ["N", 0.6667, 0.1667, 0.2343], ["N", 0.8333, 0.5, 0.2343], ["N", 0.0, 0.8333, 0.2343], ["N", 1.0, 0.3333, 0.2343], ["H", 0.3333, 1.0, 0.256], ["H", 0.1667, 0.1667, 0.256], ["H", 0.3333, 0.5, 0.256], ["H", 0.5, 0.8333, 0.256], ["H", 0.6667, 0.6667, 0.256], ["H", 0.6667, 0.1667, 0.256], ["H", 0.8333, 0.5, 0.256], ["H", 0.0, 0.8333, 0.256], ["H", 1.0, 0.3333, 0.256], ["O", 0.1791, 0.8417, 0.6366], ["Y", 0.147, 0.9859, 0.6649], ["O", 0.2893, 0.7772, 0.9071], ["O", 0.9958, 0.0072, 0.9594], ["O", 0.4563, 0.3055, 0.6931], ["O", 0.9552, 0.987, 0.7464], ["O", 0.8927, 0.9316, 0.8061], ["O", 0.9939, 0.5078, 0.6345], ["O", 0.2051, 0.6891, 0.6992], ["O", 0.6604, 0.3223, 0.6355], ["O", 0.8235, 0.9711, 0.6899], ["O", 0.0495, 0.7646, 0.7828], ["O", 0.8359, 0.7072, 0.8543], ["In", 0.8098, 0.9854, 0.9444], ["Y", 0.2244, 0.8549, 0.7292], ["Y", 0.3355, 0.6408, 0.8762], ["O", 0.5037, 0.8286, 0.6828], ["O", 0.5063, 0.0015, 0.6372], ["In", 0.0723, 0.9661, 0.7798], ["O", 0.9933, 0.3281, 0.6973], ["O", 0.1721, 0.3424, 0.9609], ["Y", 0.064, 0.6733, 0.9333], ["O", 0.7829, 0.432, 0.8435], ["O", 0.5042, 0.0115, 0.9582], ["In", 0.9816, 0.142, 0.7151], ["Y", 0.4321, 0.875, 0.8029], ["In", 0.8221, 0.4982, 0.654], ["Y", 0.752, 0.2819, 0.8073], ["O", 0.8289, 0.6602, 0.6332], ["O", 0.6607, 0.3521, 0.9594], ["O", 0.9777, 0.825, 0.6917], ["In", 0.1671, 0.0103, 0.9408], ["In", 0.3422, 0.5084, 0.9406], ["O", 0.2205, 0.4046, 0.9017], ["In", 0.8973, 0.5654, 0.7654], ["O", 0.019, 0.5021, 0.9625], ["O", 0.4812, 0.5795, 0.8567], ["Y", 0.5751, 0.9384, 0.7233], ["O", 0.4625, 0.4538, 0.7409], ["In", 0.3147, 0.8074, 0.6624], ["O", 0.6592, 0.8163, 0.7426], ["Y", 0.0968, 0.4063, 0.7851], ["O", 0.0257, 0.4969, 0.7459], ["In", 0.9443, 0.4156, 0.8652], ["O", 0.1625, 0.1685, 0.6916], ["O", 0.6513, 0.1298, 0.6937], ["Y", 0.9848, 0.1347, 0.8329], ["In", 0.8234, 0.8113, 0.72], ["O", 0.3458, 0.1669, 0.9606], ["Y", 0.8117, 0.3086, 0.7237], ["O", 0.6801, 0.9824, 0.9138], ["In", 0.2743, 0.2648, 0.8844], ["Y", 0.6998, 0.019, 0.6589], ["O", 0.6644, 0.6652, 0.6871], ["Y", 0.5546, 0.628, 0.7691], ["O", 0.9664, 0.495, 0.8028], ["O", 0.3271, 0.6583, 0.6358], ["O", 0.4053, 0.2997, 0.8478], ["O", 0.6476, 0.8141, 0.962], ["In", 0.9443, 0.8917, 0.8777], ["O", 0.1755, 0.8492, 0.9618], ["O", 0.0852, 0.1014, 0.8705], ["O", 0.3331, 0.1597, 0.638], ["Y", 0.0555, 0.3708, 0.6532], ["In", 0.4814, 0.8359, 0.9362], ["O", 0.8326, 0.2072, 0.8526], ["In", 0.4882, 0.6523, 0.6616], ["O", 0.6111, 0.8557, 0.796], ["O", 0.4002, 0.8738, 0.7542], ["O", 0.1793, 0.3108, 0.6311], ["O", 0.2296, 0.9049, 0.8396], ["O", 0.4946, 0.8385, 0.8489], ["In", 0.2937, 0.9358, 0.8828], ["O", 0.0652, 0.8515, 0.9053], ["O", 0.3252, 0.6695, 0.9615], ["Y", 0.6294, 0.48, 0.8595], ["O", 0.4925, 0.4939, 0.9633], ["In", 0.6215, 0.4899, 0.7121], ["O", 0.6652, 0.8247, 0.6353], ["O", 0.8004, 0.9471, 0.862], ["O", 0.4952, 0.4967, 0.6365], ["O", 0.3033, 0.1137, 0.9057], ["Y", 0.5109, 0.1705, 0.6671], ["In", 0.8004, 0.9964, 0.7738], ["Y", 0.6692, 0.5351, 0.9397], ["O", 0.9627, 0.4678, 0.907], ["O", 0.7687, 0.4429, 0.6952], ["In", 0.3444, 0.1155, 0.824], ["O", 0.5839, 0.4036, 0.9029], ["In", 0.6558, 0.0244, 0.872], ["O", 0.1546, 0.3598, 0.8291], ["Y", 0.004, 0.3403, 0.9366], ["O", 0.8629, 0.1911, 0.6351], ["O", 0.3377, 0.5645, 0.7875], ["Y", 0.0104, 0.6789, 0.8294], ["Y", 0.2965, 0.2401, 0.7306], ["O", 0.5116, 0.0785, 0.8871], ["O", 0.8709, 0.6696, 0.9583], ["O", 0.7865, 0.1103, 0.7396], ["Y", 0.5153, 0.1866, 0.9301], ["O", 0.3247, 0.9799, 0.69], ["O", 0.1893, 0.1386, 0.8058], ["Y", 0.6646, 0.7738, 0.834], ["O", 0.4712, 0.6673, 0.9126], ["O", 0.845, 0.1733, 0.9613], ["In", 0.3309, 0.3297, 0.6601], ["O", 0.3026, 0.4809, 0.682], ["Y", 0.1905, 0.5038, 0.7176], ["In", 0.8283, 0.8125, 0.6582], ["O", 0.735, 0.3523, 0.764], ["O", 0.5175, 0.1, 0.8112], ["O", 0.5941, 0.5596, 0.81], ["O", 0.1234, 0.6061, 0.8553], ["O", 0.2383, 0.0396, 0.7497], ["O", 0.8957, 0.2, 0.7953], ["In", 0.3688, 0.4497, 0.8216], ["O", 0.9897, 0.9778, 0.6352], ["O", 0.7658, 0.6295, 0.7456], ["O", 0.143, 0.3072, 0.7448]]}, "structure_after_r2scan": {"lattice_angstrom": [[9.567, 5.524, 0.0], [-9.567, 5.524, 0.0], [0.0, 0.0, 47.065]], "sites_fractional": [["Ga", 0.9987, 0.503, 0.595], ["Ga", 0.1657, 0.8321, 0.5976], ["Ga", 0.9975, 0.9969, 0.5963], ["Ga", 0.1714, 0.3305, 0.5929], ["Ga", 0.3313, 0.6645, 0.5965], ["Ga", 0.3308, 0.1632, 0.5976], ["Ga", 0.499, 0.4983, 0.5972], ["Ga", 0.6643, 0.8302, 0.5953], ["Ga", 0.4977, 0.9983, 0.5974], ["Ga", 0.6625, 0.3287, 0.5963], ["Ga", 0.8324, 0.6658, 0.5942], ["Ga", 0.835, 0.168, 0.5953], ["N", 0.1664, 0.6674, 0.5826], ["N", 0.3329, 0.9991, 0.5833], ["N", 0.1656, 0.1599, 0.5819], ["N", 0.3358, 0.5015, 0.5819], ["N", 0.4985, 0.8327, 0.5829], ["N", 0.4964, 0.3305, 0.5833], ["N", 0.6642, 0.6643, 0.5823], ["N", 0.8317, 0.9987, 0.5825], ["N", 0.6653, 0.164, 0.5827], ["N", 0.8292, 0.4963, 0.5822], ["N", 0.0005, 0.8317, 0.5823], ["N", 0.0027, 0.3358, 0.5824], ["Ga", 0.1671, 0.6675, 0.5412], ["Ga", 0.3334, 0.0001, 0.5417], ["Ga", 0.1669, 0.1648, 0.5408], ["Ga", 0.3346, 0.5012, 0.5408], ["Ga", 0.4997, 0.8337, 0.5414], ["Ga", 0.4991, 0.3329, 0.5416], ["Ga", 0.6658, 0.666, 0.5409], ["Ga", 0.8334, 0.9997, 0.5411], ["Ga", 0.6659, 0.1659, 0.5413], ["Ga", 0.8325, 0.4992, 0.5408], ["Ga", 0.001, 0.8336, 0.5411], ["Ga", 0.0002, 0.3339, 0.5408], ["N", 0.0, 0.5, 0.5274], ["N", 0.1667, 0.8333, 0.5274], ["N", 0.0, 0.0, 0.5274], ["N", 0.1667, 0.3333, 0.5274], ["N", 0.3333, 0.6667, 0.5274], ["N", 0.3333, 0.1667, 0.5274], ["N", 0.5, 0.5, 0.5274], ["N", 0.6667, 0.8333, 0.5274], ["N", 0.5, 0.0, 0.5274], ["N", 0.6667, 0.3333, 0.5274], ["N", 0.8333, 0.6667, 0.5274], ["N", 0.8333, 0.1667, 0.5274], ["Ga", 0.0, 0.5, 0.4858], ["Ga", 0.1667, 0.8333, 0.4858], ["Ga", 0.0, 0.0, 0.4858], ["Ga", 0.1667, 0.3333, 0.4858], ["Ga", 0.3333, 0.6667, 0.4858], ["Ga", 0.3333, 0.1667, 0.4858], ["Ga", 0.5, 0.5, 0.4858], ["Ga", 0.6667, 0.8333, 0.4858], ["Ga", 0.5, 0.0, 0.4858], ["Ga", 0.6667, 0.3333, 0.4858], ["Ga", 0.8333, 0.6667, 0.4858], ["Ga", 0.8333, 0.1667, 0.4858], ["N", 0.1667, 0.6667, 0.4722], ["N", 0.3333, 1.0, 0.4722], ["N", 0.1667, 0.1667, 0.4722], ["N", 0.3333, 0.5, 0.4722], ["N", 0.5, 0.8333, 0.4722], ["N", 0.5, 0.3333, 0.4722], ["N", 0.6667, 0.6667, 0.4722], ["N", 0.8333, 1.0, 0.4722], ["N", 0.6667, 0.1667, 0.4722], ["N", 0.8333, 0.5, 0.4722], ["N", 0.0, 0.8333, 0.4722], ["N", 1.0, 0.3333, 0.4722], ["Ga", 0.1667, 0.6667, 0.4306], ["Ga", 0.3333, 1.0, 0.4306], ["Ga", 0.1667, 0.1667, 0.4306], ["Ga", 0.3333, 0.5, 0.4306], ["Ga", 0.5, 0.8333, 0.4306], ["Ga", 0.5, 0.3333, 0.4306], ["Ga", 0.6667, 0.6667, 0.4306], ["Ga", 0.8333, 1.0, 0.4306], ["Ga", 0.6667, 0.1667, 0.4306], ["Ga", 0.8333, 0.5, 0.4306], ["Ga", 0.0, 0.8333, 0.4306], ["Ga", 1.0, 0.3333, 0.4306], ["N", 0.0, 0.5, 0.417], ["N", 0.1667, 0.8333, 0.417], ["N", 0.0, 0.0, 0.417], ["N", 0.1667, 0.3333, 0.417], ["N", 0.3333, 0.6667, 0.417], ["N", 0.3333, 0.1667, 0.417], ["N", 0.5, 0.5, 0.417], ["N", 0.6667, 0.8333, 0.417], ["N", 0.5, 0.0, 0.417], ["N", 0.6667, 0.3333, 0.417], ["N", 0.8333, 0.6667, 0.417], ["N", 0.8333, 0.1667, 0.417], ["Ga", 0.0, 0.5, 0.3754], ["Ga", 0.1667, 0.8333, 0.3754], ["Ga", 0.0, 0.0, 0.3754], ["Ga", 0.1667, 0.3333, 0.3754], ["Ga", 0.3333, 0.6667, 0.3754], ["Ga", 0.3333, 0.1667, 0.3754], ["Ga", 0.5, 0.5, 0.3754], ["Ga", 0.6667, 0.8333, 0.3754], ["Ga", 0.5, 0.0, 0.3754], ["Ga", 0.6667, 0.3333, 0.3754], ["Ga", 0.8333, 0.6667, 0.3754], ["Ga", 0.8333, 0.1667, 0.3754], ["N", 0.1667, 0.6667, 0.3618], ["N", 0.3333, 1.0, 0.3618], ["N", 0.1667, 0.1667, 0.3618], ["N", 0.3333, 0.5, 0.3618], ["N", 0.5, 0.8333, 0.3618], ["N", 0.5, 0.3333, 0.3618], ["N", 0.6667, 0.6667, 0.3618], ["N", 0.8333, 1.0, 0.3618], ["N", 0.6667, 0.1667, 0.3618], ["N", 0.8333, 0.5, 0.3618], ["N", 0.0, 0.8333, 0.3618], ["N", 1.0, 0.3333, 0.3618], ["H", 0.3333, 1.0, 0.3401], ["H", 0.1667, 0.1667, 0.3401], ["H", 0.3333, 0.5, 0.3401], ["H", 0.5, 0.8333, 0.3401], ["H", 0.6667, 0.6667, 0.3401], ["H", 0.6667, 0.1667, 0.3401], ["H", 0.8333, 0.5, 0.3401], ["H", 0.0, 0.8333, 0.3401], ["H", 1.0, 0.3333, 0.3401], ["Ga", 0.003, 0.5018, 0.0011], ["Ga", 0.171, 0.8382, 0.0007], ["Ga", 0.9992, 0.0023, 0.0005], ["Ga", 0.1687, 0.3352, 0.0003], ["Ga", 0.3311, 0.6688, 0.0007], ["Ga", 0.3371, 0.1696, 0.9995], ["Ga", 0.4994, 0.5, 0.0021], ["Ga", 0.6608, 0.8277, 0.0013], ["Ga", 0.5, 0.0025, 0.9981], ["Ga", 0.6677, 0.3365, 0.9986], ["Ga", 0.8432, 0.6703, 0.998], ["Ga", 0.8339, 0.1704, 0.001], ["N", 0.1667, 0.6703, 0.0144], ["N", 0.3369, 0.0036, 0.0138], ["N", 0.1678, 0.1675, 0.0131], ["N", 0.3335, 0.5026, 0.0143], ["N", 0.4985, 0.8362, 0.0138], ["N", 0.5014, 0.334, 0.014], ["N", 0.6724, 0.6662, 0.0133], ["N", 0.8311, 0.9996, 0.0132], ["N", 0.6664, 0.1693, 0.0128], ["N", 0.8347, 0.5011, 0.0132], ["N", 0.002, 0.8374, 0.0134], ["N", 0.0019, 0.3342, 0.0143], ["Ga", 0.1667, 0.6673, 0.0554], ["Ga", 0.3343, 0.0006, 0.0549], ["Ga", 0.1673, 0.1669, 0.0549], ["Ga", 0.3331, 0.5004, 0.0554], ["Ga", 0.4994, 0.8343, 0.055], ["Ga", 0.5003, 0.3328, 0.0551], ["Ga", 0.6684, 0.6666, 0.0549], ["Ga", 0.8332, 0.0, 0.0551], ["Ga", 0.6658, 0.167, 0.0546], ["Ga", 0.833, 0.5001, 0.0547], ["Ga", 0.9999, 0.8333, 0.0549], ["Ga", 0.0005, 0.3336, 0.0554], ["N", 0.0, 0.5, 0.0688], ["N", 0.1667, 0.8333, 0.0688], ["N", 0.0, 0.0, 0.0688], ["N", 0.1667, 0.3333, 0.0688], ["N", 0.3333, 0.6667, 0.0688], ["N", 0.3333, 0.1667, 0.0688], ["N", 0.5, 0.5, 0.0688], ["N", 0.6667, 0.8333, 0.0688], ["N", 0.5, 0.0, 0.0688], ["N", 0.6667, 0.3333, 0.0688], ["N", 0.8333, 0.6667, 0.0688], ["N", 0.8333, 0.1667, 0.0688], ["Ga", 0.0, 0.5, 0.1104], ["Ga", 0.1667, 0.8333, 0.1104], ["Ga", 0.0, 0.0, 0.1104], ["Ga", 0.1667, 0.3333, 0.1104], ["Ga", 0.3333, 0.6667, 0.1104], ["Ga", 0.3333, 0.1667, 0.1104], ["Ga", 0.5, 0.5, 0.1104], ["Ga", 0.6667, 0.8333, 0.1104], ["Ga", 0.5, 0.0, 0.1104], ["Ga", 0.6667, 0.3333, 0.1104], ["Ga", 0.8333, 0.6667, 0.1104], ["Ga", 0.8333, 0.1667, 0.1104], ["N", 0.1667, 0.6667, 0.124], ["N", 0.3333, 1.0, 0.124], ["N", 0.1667, 0.1667, 0.124], ["N", 0.3333, 0.5, 0.124], ["N", 0.5, 0.8333, 0.124], ["N", 0.5, 0.3333, 0.124], ["N", 0.6667, 0.6667, 0.124], ["N", 0.8333, 1.0, 0.124], ["N", 0.6667, 0.1667, 0.124], ["N", 0.8333, 0.5, 0.124], ["N", 0.0, 0.8333, 0.124], ["N", 1.0, 0.3333, 0.124], ["Ga", 0.1667, 0.6667, 0.1655], ["Ga", 0.3333, 1.0, 0.1655], ["Ga", 0.1667, 0.1667, 0.1655], ["Ga", 0.3333, 0.5, 0.1655], ["Ga", 0.5, 0.8333, 0.1655], ["Ga", 0.5, 0.3333, 0.1655], ["Ga", 0.6667, 0.6667, 0.1655], ["Ga", 0.8333, 1.0, 0.1655], ["Ga", 0.6667, 0.1667, 0.1655], ["Ga", 0.8333, 0.5, 0.1655], ["Ga", 0.0, 0.8333, 0.1655], ["Ga", 1.0, 0.3333, 0.1655], ["N", 0.0, 0.5, 0.1791], ["N", 0.1667, 0.8333, 0.1791], ["N", 0.0, 0.0, 0.1791], ["N", 0.1667, 0.3333, 0.1791], ["N", 0.3333, 0.6667, 0.1791], ["N", 0.3333, 0.1667, 0.1791], ["N", 0.5, 0.5, 0.1791], ["N", 0.6667, 0.8333, 0.1791], ["N", 0.5, 0.0, 0.1791], ["N", 0.6667, 0.3333, 0.1791], ["N", 0.8333, 0.6667, 0.1791], ["N", 0.8333, 0.1667, 0.1791], ["Ga", 0.0, 0.5, 0.2207], ["Ga", 0.1667, 0.8333, 0.2207], ["Ga", 0.0, 0.0, 0.2207], ["Ga", 0.1667, 0.3333, 0.2207], ["Ga", 0.3333, 0.6667, 0.2207], ["Ga", 0.3333, 0.1667, 0.2207], ["Ga", 0.5, 0.5, 0.2207], ["Ga", 0.6667, 0.8333, 0.2207], ["Ga", 0.5, 0.0, 0.2207], ["Ga", 0.6667, 0.3333, 0.2207], ["Ga", 0.8333, 0.6667, 0.2207], ["Ga", 0.8333, 0.1667, 0.2207], ["N", 0.1667, 0.6667, 0.2343], ["N", 0.3333, 1.0, 0.2343], ["N", 0.1667, 0.1667, 0.2343], ["N", 0.3333, 0.5, 0.2343], ["N", 0.5, 0.8333, 0.2343], ["N", 0.5, 0.3333, 0.2343], ["N", 0.6667, 0.6667, 0.2343], ["N", 0.8333, 1.0, 0.2343], ["N", 0.6667, 0.1667, 0.2343], ["N", 0.8333, 0.5, 0.2343], ["N", 0.0, 0.8333, 0.2343], ["N", 1.0, 0.3333, 0.2343], ["H", 0.3333, 1.0, 0.256], ["H", 0.1667, 0.1667, 0.256], ["H", 0.3333, 0.5, 0.256], ["H", 0.5, 0.8333, 0.256], ["H", 0.6667, 0.6667, 0.256], ["H", 0.6667, 0.1667, 0.256], ["H", 0.8333, 0.5, 0.256], ["H", 0.0, 0.8333, 0.256], ["H", 1.0, 0.3333, 0.256], ["O", 0.1733, 0.8402, 0.6366], ["Y", 0.1432, 0.9857, 0.6648], ["O", 0.2794, 0.7735, 0.9071], ["O", 0.9908, 0.0059, 0.9596], ["O", 0.4486, 0.3025, 0.6932], ["O", 0.9441, 0.9837, 0.7466], ["O", 0.8838, 0.9293, 0.8062], ["O", 0.9885, 0.5017, 0.6348], ["O", 0.197, 0.6887, 0.6991], ["O", 0.6578, 0.3225, 0.6356], ["O", 0.8171, 0.9699, 0.6898], ["O", 0.0374, 0.7611, 0.7835], ["O", 0.8221, 0.703, 0.8549], ["In", 0.8064, 0.9864, 0.9446], ["Y", 0.2132, 0.8529, 0.7288], ["Y", 0.3246, 0.6375, 0.8762], ["O", 0.4969, 0.8262, 0.6832], ["O", 0.4995, 0.0006, 0.6372], ["In", 0.0615, 0.9627, 0.7798], ["O", 0.9819, 0.324, 0.6972], ["O", 0.1723, 0.3438, 0.9611], ["Y", 0.0573, 0.6716, 0.9332], ["O", 0.7773, 0.4331, 0.8434], ["O", 0.5007, 0.0101, 0.9585], ["In", 0.9731, 0.1392, 0.7152], ["Y", 0.4209, 0.8704, 0.8027], ["In", 0.819, 0.4988, 0.6543], ["Y", 0.7431, 0.279, 0.8073], ["O", 0.8271, 0.6608, 0.6333], ["O", 0.6561, 0.3463, 0.9593], ["O", 0.974, 0.826, 0.6923], ["In", 0.1596, 0.006, 0.9407], ["In", 0.3424, 0.5086, 0.9405], ["O", 0.2145, 0.4017, 0.9019], ["In", 0.8884, 0.5626, 0.765], ["O", 0.0183, 0.503, 0.9624], ["O", 0.468, 0.5736, 0.8566], ["Y", 0.5634, 0.936, 0.7234], ["O", 0.4561, 0.4479, 0.7417], ["In", 0.309, 0.806, 0.6622], ["O", 0.6472, 0.812, 0.7423], ["Y", 0.0867, 0.4035, 0.7845], ["O", 0.0158, 0.4935, 0.7455], ["In", 0.9367, 0.412, 0.8652], ["O", 0.154, 0.167, 0.6914], ["O", 0.6425, 0.1269, 0.6938], ["Y", 0.9746, 0.1321, 0.8328], ["In", 0.814, 0.8091, 0.7199], ["O", 0.3394, 0.1632, 0.9605], ["Y", 0.8008, 0.3041, 0.7237], ["O", 0.677, 0.9829, 0.9139], ["In", 0.267, 0.2611, 0.8846], ["Y", 0.6879, 0.0127, 0.6592], ["O", 0.6604, 0.6638, 0.6869], ["Y", 0.5431, 0.624, 0.7691], ["O", 0.9561, 0.4916, 0.8023], ["O", 0.328, 0.6623, 0.6356], ["O", 0.3951, 0.2949, 0.8475], ["O", 0.6444, 0.817, 0.9623], ["In", 0.9361, 0.8902, 0.8773], ["O", 0.1708, 0.8464, 0.9617], ["O", 0.0758, 0.1003, 0.8705], ["O", 0.3279, 0.159, 0.638], ["Y", 0.035, 0.3527, 0.6526], ["In", 0.478, 0.8352, 0.9363], ["O", 0.822, 0.2044, 0.8522], ["In", 0.4838, 0.6509, 0.6614], ["O", 0.6003, 0.8515, 0.7961], ["O", 0.3876, 0.8687, 0.7544], ["O", 0.1746, 0.3128, 0.6313], ["O", 0.2184, 0.9034, 0.8399], ["O", 0.4838, 0.8348, 0.8491], ["In", 0.2852, 0.9317, 0.8827], ["O", 0.0525, 0.8477, 0.9055], ["O", 0.3254, 0.6687, 0.9617], ["Y", 0.6193, 0.4758, 0.8593], ["O", 0.4947, 0.4961, 0.9631], ["In", 0.6132, 0.4876, 0.712], ["O", 0.6611, 0.823, 0.6353], ["O", 0.7906, 0.9445, 0.8617], ["O", 0.4897, 0.4944, 0.6364], ["O", 0.2949, 0.1093, 0.9055], ["Y", 0.5062, 0.1715, 0.6667], ["In", 0.7891, 0.9922, 0.7739], ["Y", 0.6679, 0.5281, 0.9393], ["O", 0.9539, 0.4636, 0.907], ["O", 0.7604, 0.4397, 0.6953], ["In", 0.334, 0.1115, 0.8233], ["O", 0.5741, 0.3982, 0.9024], ["In", 0.6478, 0.0212, 0.8723], ["O", 0.1419, 0.3574, 0.8291], ["Y", 0.004, 0.3414, 0.9365], ["O", 0.849, 0.1802, 0.6345], ["O", 0.3268, 0.5605, 0.7876], ["Y", 0.9949, 0.6723, 0.8296], ["Y", 0.2877, 0.2384, 0.7305], ["O", 0.5026, 0.0721, 0.8876], ["O", 0.8662, 0.6659, 0.9584], ["O", 0.7755, 0.1059, 0.7396], ["Y", 0.507, 0.1804, 0.9304], ["O", 0.3192, 0.9792, 0.6903], ["O", 0.1794, 0.1366, 0.8056], ["Y", 0.6517, 0.7689, 0.8344], ["O", 0.4647, 0.6677, 0.9119], ["O", 0.8469, 0.1752, 0.9615], ["In", 0.3246, 0.329, 0.6602], ["O", 0.304, 0.4819, 0.6833], ["Y", 0.1796, 0.5015, 0.7165], ["In", 0.8256, 0.8138, 0.6581], ["O", 0.7261, 0.3487, 0.764], ["O", 0.5071, 0.0965, 0.8106], ["O", 0.5835, 0.5566, 0.8101], ["O", 0.113, 0.6042, 0.8551], ["O", 0.2273, 0.0367, 0.7497], ["O", 0.8858, 0.1973, 0.795], ["In", 0.356, 0.4444, 0.8217], ["O", 0.9876, 0.9786, 0.6351], ["O", 0.7581, 0.6274, 0.7453], ["O", 0.1338, 0.3056, 0.7445]]}, "definitions": "The barrier for holes is the channel's valence edge less the insulator's, and that for electrons is the insulator's conduction edge less the channel's. By our own rule, the glass's valence edge passes over one filled level for every 20 anions, which in oxides usually puts it 0.2 to 0.7 eV under the highest, and with nitrogen can put it further. Its conduction edge passes over up to as many empty levels that are spread over fewer than ten atoms.", "run_times": ["r²SCAN and HSE06 on the channel's crystal (4 atoms): 11 s on 16 vCPUs (Intel Xeon).", "melt, quench and vibrations of the glass with PET-MAD, 6 runs (105 atoms): 1,667 to 2,089 s each on 4 vCPUs (AMD EPYC).", "r²SCAN relaxation of the glass in the DFT code, 6 runs (105 atoms): 110 to 444 s each on 16 vCPUs (AMD EPYC, Intel Xeon).", "levels of the glass in the DFT code, once with HSE06 and twice with dielectric-dependent PBE0, 6 runs (105 atoms): 221 to 501 s each on 16 vCPUs (AMD EPYC, Intel Xeon).", "melt and quench of the insulator on the channel with PET-MAD, 10 runs (287 atoms): 706 to 2,665 s each on 16 vCPUs (AMD EPYC, Intel Xeon).", "r²SCAN relaxation of the stack in the DFT code, 10 runs (377 atoms): 378 to 695 s each on 16 vCPUs (AMD EPYC)."]}